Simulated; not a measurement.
{"formula": "Cs2Ba2TeO6", "space_group": "C2/m", "property": "refractive index and optical absorption", "method": {"name": "r²SCAN by independent particles, moved to HSE06's gap, without excitons, local fields, phonons or spin–orbit coupling", "program": "dft", "known_error": "In our tests on 54 crystals with direct gaps over 1.2 eV, it missed the refractive index measured below the gap by 3% on average, while Abbe numbers were about a quarter too high, and absorption near the edge was often only half the measured."}, "notes": ["If p, d or f levels of Te form a band edge, spin–orbit coupling mixes them, which can brighten a weak or forbidden transition, though not one that parity forbids, and can shrink the spread between polarisations.", "The onsets share the error of HSE06's gap. In our tests on 150 semiconductors to which it gave 1 to 4 eV, HSE06 missed the measured gap by 0.3 eV on average, and was up to about 1 eV too narrow in ionic ones.", "The remaining notes are on the crystal's structure and ground state.", "The gap in r²SCAN is typically 20 to 30% too narrow, by our tests."], "values": {"refractive_index_at_long_wavelengths": 1.76, "electronic_permittivity": 3.1, "refractive_index_at_589_nm": 1.79, "refractive_index_at_589_nm_by_polarisation": {"perpendicular to the ab plane": 1.77, "along a": 1.8, "along b": 1.81}, "birefringence_at_long_wavelengths": 0.037, "birefringence_at_589_nm": 0.038, "abbe_number": 36, "onset_of_direct_absorption_at_1_per_μm_eV": 4.38, "onset_above_band_gap_eV": 0.71, "onset_of_direct_absorption_at_10_per_μm_eV": 4.93, "direct_absorption_at_589_nm_per_μm": 0, "efficiency_of_an_ideal_solar_cell_0.5_μm_thick_by_direct_absorption_percent": 0.0}, "structure": {"cell": {"a": 6.576, "b": 10.929, "c": 7.113, "beta": 105.16}, "sites": [["Cs", "4g", 0, 0.1673, 0], ["Ba", "4h", 0, 0.338, 0.5], ["Te", "2c", 0, 0, 0.5], ["O", "4i", 0.1918, 0, 0.3294], ["O", "8j", 0.1729, 0.1291, 0.6559]], "relaxed_in": "r²SCAN", "starting_structure": "a calculated one from the Alexandria database"}, "ground_state": {"method": "r²SCAN", "program": "dft", "energy_above_hull_meV_per_atom": 69, "magnetic_order": "none"}, "notes_on_the_results": {"notes": ["Every transition is moved up by 0.97 eV, which makes the least direct gap 3.67 eV, as in HSE06. That is also its band gap.", "The transition across r²SCAN's least direct gap, at Γ, is forbidden or nearly so: its Kane energy 2|p|²/m is under 0.01 eV. The first transition at that point whose mean Kane energy is 1 eV or more lies 0.86 eV higher.", "Direct absorption that is under 1 per μm, but can still matter in a thick piece, begins at the least direct gap of 3.67 eV.", "Some polarisation reaches 1 per μm at 4.35 eV, and at 4.50 eV all of them do, a spread of 0.15 eV. The first polarisation lies at 26° from c and the last along b, 90° apart.", "Up to 11 eV, the mean ε₂, smoothed by 0.1 eV, has peaks of 1.0 at 5.5 eV and 4.5 at 9.1 eV."]}, "run_times": {"this_property": ["HSE06 single point with band energies (11 atoms, 45 k-points, bands at 5 k-points): 49 s on 16 vCPUs (Intel Xeon).", "r²SCAN single point with independent-particle optics (11 atoms, 84 k-points, 102 bands, k·p interpolation between the k-points): 35 s on 4 vCPUs (AMD EPYC).", "r²SCAN single point with independent-particle optics (11 atoms, 84 k-points, 1 k-point for the optics, 32 empty bands): 15 s on 4 vCPUs (AMD EPYC).", "Together these used 16 vCPU-minutes."]}}